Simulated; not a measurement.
{"formula": "ScInO3", "space_group": "Pnma", "property": "relaxed structure and formation energy", "method": {"name": "r²SCAN", "program": "dft", "known_error": "On oxides and halides in our tests, it missed measured formation enthalpies by 0.07 eV per atom and volumes by 1% on average. Its competing phases and elements may have used one too. Put on one zero, their energies agreed within 0.13 meV per atom in nine of ten, but about one magnetic run in fifty ended in another state."}, "notes": ["The hull is built from a list of measured and predicted phases of these elements, in the same method. Most of those were relaxed by a learned potential and then loosely by DFT, which in a few left the potential's cell as it was.", "In our tests the cohesive energies of 22 transition metals missed by 0.4 eV per atom on average, and a compound carries its elements' errors in proportion.", "A label such as O1 counts that element's sites, in the structure's order.", "The formation energy is relative to hcp Sc (ferromagnetic in r²SCAN, unlike the real metal; the moments lower that metal by about 40 meV per Sc atom), tetragonal In and O₂ molecules.", "The gap in r²SCAN is typically 20 to 30% too narrow, by our tests."], "caution": "Some of these results are doubtful; see the notes after them.", "values": {"formation_energy_eV_per_atom": -2.713, "energy_above_hull_meV_per_atom": 141, "cohesive_energy_eV_per_atom": 5.7, "band_gap_eV": 3.58, "gap_is_direct": true, "least_direct_gap_eV": 3.58, "density_g_per_cm3": 5.78, "volume_Å3_per_atom": 11.95, "magnetic_order": "none", "dimensions_of_bonding": 3, "is_polar": false, "nearest_neighbours_Å": {"Sc–O": 2.05, "In–O": 2.1}, "neighbours": {"Sc": "6 O (3 at 2.05, 1 at 2.17 and 2 at 2.53 Å) [ScO₆ trigonal prism; 2 more O at 3.05 Å]", "In": "6 O (2 at 2.10, 2 at 2.11 and 2 at 2.29 Å) [InO₆ octahedron, angles 83 to 97°]", "O1": "2 Sc at 2.05 and 2.17 Å and 2 In at 2.29 Å", "O2": "2 Sc at 2.05 and 2.53 Å and 2 In at 2.10 and 2.11 Å"}, "shortest_distances_of_other_pairs_Å": {"Sc–In": 3.22, "Sc–Sc": 3.67, "In–In": 3.82}, "lowest_mixture_of_other_formulas": [{"formula": "In2O3", "space_group": "Ia-3", "share_of_atoms": 0.5, "formation_energy_eV_per_atom": -1.851, "structure_is_from": "the Materials Project"}, {"formula": "Sc2O3", "space_group": "Ia-3", "share_of_atoms": 0.5, "formation_energy_eV_per_atom": -3.857, "structure_is_from": "the Materials Project"}], "energy_above_that_mixture_meV_per_atom": 141}, "structure": {"cell": {"a": 5.539, "b": 8.197, "c": 5.263}, "sites": [["Sc", "4c", 0.0527, 0.25, 0.4791], ["In", "4a", 0, 0, 0], ["O", "4c", 0.4036, 0.25, 0.6642], ["O", "8d", 0.1839, 0.5872, 0.6797]], "relaxed_in": "r²SCAN", "before_relaxation": {"source": "a guess, made by putting other elements into a known structure and scaling its cell", "space_group": "Pnma", "cell": {"a": 5.614, "b": 7.871, "c": 5.296}, "sites": [["Sc", "4c", 0.0658, 0.25, 0.4756], ["In", "4a", 0, 0, 0], ["O", "4c", 0.4285, 0.25, 0.6464], ["O", "8d", 0.1916, 0.5766, 0.6874]]}}, "notes_on_the_results": {"notes": ["DFT reaches this structure both by itself and after a learned potential has taken the relaxation's first steps. Its relaxation looked for no distortion of lower symmetry, except any that an order of spins or orbitals brings. A separate calculation of its harmonic phonons, in the same method, gave an imaginary mode. That may mean that the crystal would distort at 0 K. These values are for the structure as given.", "Through its 6 O, Sc shares edges with 2 Sc and 4 In, and corners with 2 Sc (Sc–O–Sc 140°) and 4 In. Through its 6 O, In shares edges with 4 Sc, and corners with 4 Sc and 6 In (In–O–In 127 to 130°).", "Another structure of this formula, one from OQMD in space group R-3, lies 103 meV per atom below the crystal. That structure has a formation energy of −2.817 eV per atom and 12.2 Å³ per atom, and is listed with 10 atoms in its primitive cell. On its own mesh of k-points, that structure's gap is 3.9 eV in r²SCAN.", "No moments survive from a start with parallel spins.", "The band gap is direct, at Γ."]}, "run_times": {"relaxation_and_ground_state": ["The learned potential PET-MAD, first guess at the structure, which DFT may not use (20 atoms): 15 s on 4 vCPUs (Intel Xeon).", "r²SCAN single point, 3 runs (20 atoms): from 13 s to 24 s (both of those: 36 k-points, spin-polarised) on 4 vCPUs, summing to 50 s.", "r²SCAN relaxation, 2 runs (20 atoms): 24 s (24 k-points, 6 steps) and 30 s (36 k-points, 7 steps) on 4 vCPUs (Intel Xeon).", "r²SCAN single point with band energies (20 atoms, 36 k-points, bands at 70 k-points): 9 s on 16 vCPUs (AMD EPYC).", "r²SCAN single point with band energies (20 atoms, 36 k-points, bands at 4 k-points): 10 s on 4 vCPUs (AMD EPYC).", "Together these used 11 vCPU-minutes."]}}